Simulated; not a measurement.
{"film": "Rh", "face": "Rh(111)", "precursor": "RhCp(CO)2", "co_reactants": ["(CH3)2NNH2"], "abbreviations": {"CpH": "cyclopentadiene, C5H6", "Cp": "cyclopentadienyl, C5H5"}, "about": "A calculated cycle of thermal atomic layer deposition (ALD), in growth on one face of the film itself, so it says nothing of nucleation on another material. Its values are calculated, and use a measurement only where they say so. The precursor and the process may never have been tried, and volatility wasn't calculated. * marks an adsorbed species, (g) a gas and (s) a solid. Formulas show which atoms are joined, and no multiple bonds.", "caveat": "In rev-vdW-DF2's tests of this slab with Cl, CO and an adatom, a finer k-mesh than the energies' moved an energy of adsorption by up to 0.01 eV (0.6%), a wider cell (where the site was the same) by 0.04 eV (2.1%), and more held layers by 0.06 eV (3.0%), where the percentages are of those energies' mean size. The clean slab has no moment in rev-vdW-DF2, but r²SCAN+rVV10 has a magnetic state that is 3 meV an atom lower, which isn't used.", "series": ["Thermal ALD on Rh(111) with (CH3)2NNH2, in which the metal's precursor changes", "Thermal ALD on Rh(111) from RhCp(CO)2, in which the co-reactant changes", "Thermal ALD from RhCp(CO)2 and (CH3)2NNH2, in which the film or its face changes"], "conditions": "RhCp(CO)2 at 10 Pa for 2 s, then (CH3)2NNH2 at 100 Pa for 10 s, each followed by 5 s in vacuum.", "method": {"slab": "The slab was cut from the crystal at rev-vdW-DF2's lattice (a = 3.811 Å), and is 6.6 Å thick, with its lowest 50% of atoms held.", "dft": "Plane-wave PAW DFT in our DFT code. Each adsorbed fragment and each step was calculated alone on a slab about 11 to 14 Å wide. Learned potentials proposed poses and paths, and rev-vdW-DF2 gave the structures and the adsorbates' harmonic vibrations. r²SCAN+rVV10, optB88-vdW and RPBE are single points on those. optB88-vdW is close kin to rev-vdW-DF2, so their agreement shows little. RPBE has no dispersion, and can leave a molecule unbound on those structures, which acts as a false barrier to its landing, so its kinetics means little for bulky precursors.", "network": "The steps were listed by rule: the loss of each ligand, the scissions of small fragments, chosen transfers of H and of ligands, and the ways to volatile products. A step outside that list may be faster. A metal complex or silane that any of our cycles doses is taken only in the pose in which it lands, even where a step makes it on the face. Some have a form that is lower by 0.2 to about 2 eV, so such a step can be far too slow. A larger ligand breaks down only by the one or two routes that a rough search with the learned potential PET-MAD found easiest, and takes H in one order. That choice matters: for one Ru precursor, adding other cycles' carbon fragments cut the growth 7 to 600 times, and the precursor's own deposition thousands of times.", "rates": "Harmonic transition-state theory, on the adsorbates' own modes less a saddle's lowest, with those under 50 cm⁻¹ raised to that, and ideal gases with their full entropy. There's no tunnelling, and equivalent paths count once. Diffusion and a molecule's landing in its adsorbed state are assumed to have no barrier. An atom joins or leaves a solid, with no barrier, as a bare adatom. On a flat face a lone one usually lies well above the solid, so the last ligand may leave more easily at a real step or island. A metal atom can also do so with one of the face's O, as at a kink, and in a further run with one halogen. Either can give etching, which may or may not be real. Where DFT's layers of a compound film's own elements, or of Al or Zn, gather into islands, atoms also pass straight between those and the solids, which can speed etching as well as growth, though a step's values are a lone adatom's. Other atoms first have to leave theirs.", "simulation": "Our own mean-field rate equations, with 15 sites a nm² and nothing fitted to measurements, ran from the clean face for up to 100 cycles. Residues can go on building up for thousands, so even a growth that isn't marked as still changing may later fall, or stop. By-products never return, one with a metal, Si or B but no C or H leaves no faster than its vapour pressure in that functional allows (where it isn't also a reactant, and the calculated solids and 100 Pa of O2 can make it up; RPBE's is often many powers of ten above the others', and can give false etching), and the face keeps its structure. In a cycle, residues stay on top and block the face, and a solid that their chemical potentials favour is only noted. The precursor was also run by itself, on the steps that all its cycles on this face share, and once more with its metal's carbides, nitrides, oxides and phosphides free to grow and one atomic layer of the film within reach. Any carbon of its own can also become graphite, with no barrier, in a third such run, and in no other. In those three its own O, and its N except on a nitride, are crowded as its other fragments are. No other solid has a surface of its own, so the model can miss the growth of an oxide that ends a real window. The cycles ended sooner only where they repeated exactly, or were very slow to integrate. Any others are marked as still changing if their deposit varied by over 5% plus 0.005 atoms a nm² in the last 30, unless they swing. A swing's mean can depend on the time steps. Bare foreign adatoms that are under 1e-20 a site name no solid, unless the face also holds islands of them, or bare carbon chains.", "crowding": "A fragment's binding weakens as in DFT's layers of it, or of one with the same two or more atoms other than H, and steeply beyond the densest, which a small cell can make too sharp for a large ligand. Any other, and NH3, is raised by the layer's spreading pressure times its van der Waals footprint, and if it's volatile by at most its binding. Any attraction in DFT's layers is left out, unless single atoms gather into islands. A gas with a calculated vapour pressure counts as volatile above 1e-4 Pa, a sharp switch that can itself start or stop the growth. Only this cycle's own layers lend their curves, so another cycle on this face may crowd the same fragment differently. A molecule that may lie on top of the layer takes almost no room, so one that evaporates slowly can pile up past a layer. A metal complex's saddle is raised as its reactants are, and any other by the mean of its two sides. There are no hydrogen bonds between unlike species, so NH3 and H2O are hindered too much. In 5678 of our rev-vdW-DF2 calculations of a fragment or a saddle in a layer of another, made after this rule was chosen, the mean rise was 0.52 eV, and 0.80 eV by this rule, whose mean error was 0.50 eV (77% of the rises' mean size). 40% of those layers were of O, CO, Cl or F, and 75% on pure metals. A full layer can jam, since a step's products need their whole size in it, which can give a false lack of growth. Growth can be very sensitive to those sizes: making one residue 7% smaller cut one cycle's a hundredfold, and giving fragments that differ only in H their own sizes, in place of one, moved some onsets by over 200 K, in several functionals alike. The model also assumes that H crowds only H, that bare metal atoms crowd only each other, that a co-reactant's own O, N, halogen, Si, B, Al or Zn species crowd only each other (but for O beside a halide or oxide precursor), and that all the rest crowd each other. In DFT's layers those groups do crowd each other. The assumption stands in for a real layer's defects and for reactions on top of it, so the groups' amounts can add up to more than a real face holds. One further run has a single group. Where a layer was calculated in two cells, and its lone fragment binds more strongly in the wider one than in the narrower, that gain counts as part of the crowding here, also for the fragments that take its curve, and so isn't in the printed steps."}, "checks_against_measurements": ["This model missed our pass mark against published processes (70% of each outcome right, and temperatures within 50 K, better than guessing their median and 75% in order). So did an earlier version, whose cases guided its changes. It ran at its own doses, on flat faces, and is fitted to no case, but wasn't built blind to any. Growth counted, self-limited or not, at any temperature that the paper tried, unless one foreign solid stayed favoured. The figures are rev-vdW-DF2's. Its new cases are too few for a pass. Of 6 processes that grew the metal, it grew it in 3, but all of those are just old cases with one more dose. In 6 that grew an oxide or a nitride, it grew no metal, but nothing else either. For 7 precursors, its temperatures of decomposition were a mean 219 K from the published ones (42% of the absolute temperature; +162 K with its sign), or 120 K (23%; +40 K) if their carbon can become graphite, against 85 K for guessing their median. Many of the published ones are only upper bounds, and one is disputed. On the old cases, which are no test of the changes, it grew the metal in 19 of the 24 that did (RPBE in 4, and rev-vdW-DF2 in 2 if every adsorbate crowds every other), and wrongly in 3 of the 11 that didn't. It was off by 78 K (16%; +58 K) in 18 lowest reported temperatures of growth, against 47 K for guessing, and by 267 K (50%; +255 K) in 8 of decomposition, or 126 K (24%; +37 K) with graphite, against 86 K. Temperatures outside 50 to 650 °C count as those ends, and without graphite 9 of the 15 precursors didn't decompose below 650 °C. Most of the processes that grew the metal burn the ligands of Ru, Rh or Ir, and none confirms the model's growth from a chloride, or of a silicide or an aluminide.", "Against the tabulated enthalpies of 26 whole reactions of 12 precursors (halides, carbonyls and RuO₄), for each molecule of precursor, the mean absolute error was 1.57 eV (47% of the mean size) in rev-vdW-DF2, 1.59 (47%) in r²SCAN+rVV10, 1.94 (57%) in optB88-vdW and 1.76 (52%) in RPBE. Every one was too far uphill in every method, so the methods' spread doesn't show this error. VASP repeated three of them in all but RPBE, and was a further 0.05 to 0.36 eV uphill (2% to 13% of the error). In rev-vdW-DF2, 93 differences between them of over 0.3 eV (5.1 on average) were 15% off, and 95% had the right sign. So rev-vdW-DF2 missed our pass mark (0.5 eV and 15%). For 3 that burn two precursors' ligands, the mean absolute error was 5.53 eV (8.9% of the mean size) in rev-vdW-DF2, 4.46 (7.1%) in r²SCAN+rVV10, 5.67 (9.1%) in optB88-vdW and 4.88 (7.8%) in RPBE. So rev-vdW-DF2 missed our pass mark (the same).", "Against 15 barriers of small molecules on Ru, Rh, Ir and NiAl, derived from measurements (three are those of functionals that match molecular beams, one of them RPBE), the mean absolute error was 0.41 eV (46% of the mean size) in rev-vdW-DF2, 0.50 (55%) in r²SCAN+rVV10, 0.35 (39%) in optB88-vdW and 0.16 (18%) in RPBE. On average rev-vdW-DF2 put the 7 from the gas 0.56 eV (77%) too low, the 5 splittings on the surface 0.29 eV (31%) too low and the 3 recombinations 0.28 eV (22%) too high. In rev-vdW-DF2, 29 differences between them of over 0.2 eV (0.87 on average) were 58% off, and 86% had the right sign. So rev-vdW-DF2 missed our pass mark (0.2 eV and 25%, with differences under 50% off and 85% right in sign). RPBE met it. Trends between faces are barely tested. No measured case had a halogen, a precursor or a large ligand, or was on Mo or a silicide.", "Against 9 binding energies of H, O and small molecules on Ru, Rh and Ir, derived from measurements, the mean absolute error was 0.33 eV (29% of the mean size) in rev-vdW-DF2, 0.49 (43%) in r²SCAN+rVV10, 0.33 (29%) in optB88-vdW and 0.29 (25%) in RPBE. In rev-vdW-DF2, all of them were too strong. RPBE's error is mostly that of NH₃ and two alkanes, which it binds too weakly or not at all. In rev-vdW-DF2, 7 differences between them of over 0.2 eV (0.61 on average) were 25% off, and 100% had the right sign. So rev-vdW-DF2 missed our pass mark (0.2 eV and 25%, with differences under 50% off and 85% right in sign). Trends between faces are barely tested. No measured case had a halogen, a precursor or a large ligand, or was on Mo or a compound."], "this_network": {"fragments": 98, "steps": {"with a saddle": 154, "with an estimated top": 2}, "layers": 18}, "how_steps_are_given": "Each functional's list is the reaction energy and the barrier (electronic, in eV), and log10 of the rate constant per second at 200, 300 and 400 °C. All are for the bare face, and count from reactants that lie apart, so crowding changes them. A rate is the constant times each reactant's coverage, and a landing's is for one site at its dose's pressure. The bonds and the prefactor are rev-vdW-DF2's, and the prefactor goes with the electronic barrier at 300 °C. The lists of fastest steps rank only scissions, chosen transfers and desorption, and not additions or most other reverse steps, which may be faster.", "cycle": {"simulation": "rev-vdW-DF2's at 450 °C", "outcome": "self-limited growth, with solid C favoured", "its last cycle's balance for each Rh atom, to two figures, without traces but with side reactions, which an endless supply of gas can make huge": "RhCp(CO)2(g) + 80000 (CH3)2NNH2(g) → Rh(s) + 9900 CH3NCH2(g) + 140000 HCN(g) + 2 CO(g) + 220000 H2(g) + 4900 N2(g) + 25 NH3(g)", "route": "One closed route along that cycle's net flows, for one unit of Rh. Others run beside it, so its net reaction needn't be the balance.", "net": {"reaction": "RhCp(CO)2(g) + 5 (CH3)2NNH2(g) → Rh(s) + 5 CH3NCH2(g) + 5 HCN(g) + 2 CO(g) + 15/2 H2(g)", "electronic energy, and free energy at 200, 300 and 400 °C with each gas at 1 bar, in eV": {"rev-vdW-DF2": [9.98, -1.75, -3.7, -5.68], "r²SCAN+rVV10": [11.32, -0.4, -2.35, -4.33], "optB88-vdW": [9.13, -2.59, -4.55, -6.52], "RPBE": [7.88, -3.84, -5.8, -7.77]}, "agreement": "The functionals agree on the sign at 300 °C, where they differ by up to 3.45 eV, or 84% of its mean size.", "by_other_methods": {"about": "Enthalpy at 298 K, partly from measurement. The gases and the solid's free atoms are in each method, in Gaussians, with rev-vdW-DF2's vibrations. The atoms condense by their elements' measured enthalpies of sublimation (CRC Handbook, 2000), and a compound forms from its elements in rev-vdW-DF2. It has no spin–orbit coupling, whose lowering of a heavy atom would put deposition further downhill. No rate or simulation uses it. Against the tabulated enthalpies of 12 reductions of gaseous halides and oxides by H₂, the mean absolute error was 0.46 eV (20% of the mean size) in ωB97M-V, 0.55 (23%) in ωB97M(2) and 0.35 (15%) in CCSD(T). So ωB97M-V missed our pass mark (0.5 eV and 15%). On the 26 reactions by which the slabs' methods were checked, the mean absolute error was 0.72 eV (21% of the mean size) in ωB97M-V, 0.85 (25%) in ωB97M(2) and 0.32 (9.4%) in CCSD(T). On the 3 that burn ligands, the mean absolute error was 1.68 eV (2.7% of the mean size) in ωB97M-V, 1.68 (2.7%) in ωB97M(2) and 0.32 (2.1%) in CCSD(T) (on the 1 that gave a value). No scored case had Rh or Ir.", "enthalpy_at_25_°C_eV": {"CCSD(T)": 6.0, "ωB97M-V": 6.6, "ωB97M(2)": 6.85}}}, "doses": [{"dose": "RhCp(CO)2", "sum": "RhCp(CO)2(g) + 2 CN* + N* → Rh(s) + CCHCHC* + 3 HCN(g) + 2 CO(g)", "steps": [{"step": "RhCp(CO)2(g) → RhCp(CO)2*", "rev-vdW-DF2": [-3.17, 0.0, 3.7, 3.7, 3.7], "r²SCAN+rVV10": [-3.64, 0.0, 3.7, 3.7, 3.7], "optB88-vdW": [-3.18, 0.0, 3.7, 3.7, 3.7], "RPBE": [-1.42, 0.0, 3.7, 3.7, 3.7]}, {"step": "RhCp(CO)2* → RhCp(CO)* + CO*", "rev-vdW-DF2": [-0.6, 0.05, 12.2, 12.3, 12.4], "r²SCAN+rVV10": [-0.75, 0.04, 12.3, 12.4, 12.5], "optB88-vdW": [-0.46, 0.05, 12.2, 12.3, 12.4], "RPBE": [-0.03, 0.03, 12.4, 12.5, 12.5], "bonds_at_the_saddle": "Rh–C 2.53 Å", "log10_prefactor": 12.8}, {"step": "RhCp(CO)* → Rh(Cp)* + CO*", "rev-vdW-DF2": [0.0, 0.23, 10.4, 11.0, 11.4], "r²SCAN+rVV10": [0.11, 0.31, 9.5, 10.3, 10.8], "optB88-vdW": [-0.04, 0.14, 11.4, 11.8, 12.1], "RPBE": [-0.66, 0.0, 13.0, 13.1, 13.1], "bonds_at_the_saddle": "Rh–C 2.68 Å", "log10_prefactor": 13.0}, {"step": "Rh(Cp)* → Rh* + (Cp)*", "note": "Its top is the highest of several saddles.", "rev-vdW-DF2": [0.07, 0.71, 4.7, 5.9, 6.7], "r²SCAN+rVV10": [0.01, 0.66, 5.2, 6.3, 7.1], "optB88-vdW": [0.13, 0.76, 4.1, 5.4, 6.3], "RPBE": [0.69, 1.3, -1.6, 0.7, 2.3], "bonds_at_the_saddle": "Rh–C 2.08 Å", "log10_prefactor": 12.1}, {"step": "(Cp)* → cyclo[CCHCHCHCH]* + H*", "rev-vdW-DF2": [0.69, 1.13, 2.8, 4.7, 6.0], "r²SCAN+rVV10": [0.66, 1.16, 2.6, 4.5, 5.9], "optB88-vdW": [0.74, 1.19, 2.3, 4.2, 5.6], "RPBE": [0.74, 1.19, 2.3, 4.2, 5.6], "bonds_at_the_saddle": "C–H 1.71 Å", "log10_prefactor": 14.7}, {"step": "cyclo[CCHCHCHCH]* → CHCHCHCHC*", "rev-vdW-DF2": [-0.57, 0.85, 4.3, 5.8, 6.9], "r²SCAN+rVV10": [-0.67, 0.87, 4.1, 5.6, 6.7], "optB88-vdW": [-0.51, 0.9, 3.8, 5.4, 6.5], "RPBE": [-0.5, 0.89, 3.9, 5.4, 6.6], "bonds_at_the_saddle": "C–C 1.98 Å", "log10_prefactor": 13.3}, {"step": "CHCHCHCHC* → CCHCHCHC* + H*", "rev-vdW-DF2": [-0.23, 0.39, 10.6, 11.1, 11.6], "r²SCAN+rVV10": [-0.3, 0.35, 11.0, 11.5, 11.9], "optB88-vdW": [-0.21, 0.42, 10.2, 10.8, 11.3], "RPBE": [-0.27, 0.37, 10.8, 11.3, 11.7], "bonds_at_the_saddle": "C–H 1.50 Å", "log10_prefactor": 14.5}, {"step": "CCHCHCHC* → CHCHCHC* + C*", "rev-vdW-DF2": [0.58, 1.68, -4.7, -1.6, 0.5], "r²SCAN+rVV10": [0.44, 1.68, -4.7, -1.7, 0.5], "optB88-vdW": [0.71, 1.69, -4.8, -1.8, 0.4], "RPBE": [0.76, 1.72, -5.2, -2.0, 0.2], "bonds_at_the_saddle": "C–C 2.31 Å", "log10_prefactor": 13.1}, {"step": "CHCHCHC* → CCHCHC* + H*", "rev-vdW-DF2": [-0.25, 0.33, 10.8, 11.2, 11.5], "r²SCAN+rVV10": [-0.31, 0.3, 11.0, 11.4, 11.7], "optB88-vdW": [-0.21, 0.38, 10.2, 10.7, 11.1], "RPBE": [-0.23, 0.36, 10.4, 10.9, 11.3], "bonds_at_the_saddle": "C–H 1.57 Å", "log10_prefactor": 14.1}, {"step": "CO* → CO(g)", "times": "2", "rev-vdW-DF2": [2.1, 2.1, -5.7, -1.9, 0.7], "r²SCAN+rVV10": [2.3, 2.3, -7.8, -3.7, -0.8], "optB88-vdW": [2.0, 2.0, -4.6, -1.0, 1.5], "RPBE": [1.58, 1.58, -0.2, 2.7, 4.6], "log10_prefactor": 16.6}, {"step": "C* + N* → CN*", "rev-vdW-DF2": [0.47, 1.88, -6.2, -2.8, -0.4], "r²SCAN+rVV10": [0.58, 2.05, -8.1, -4.3, -1.6], "optB88-vdW": [0.36, 1.87, -6.2, -2.8, -0.3], "RPBE": [0.3, 1.81, -5.5, -2.2, 0.2], "bonds_at_the_saddle": "C–N 1.84 Å", "log10_prefactor": 13.7}, {"step": "CN* + H* → HCN*", "times": "3", "rev-vdW-DF2": [-0.02, 0.82, 4.6, 6.1, 7.2], "r²SCAN+rVV10": [0.11, 0.87, 4.0, 5.6, 6.8], "optB88-vdW": [-0.05, 0.84, 4.4, 5.9, 7.0], "RPBE": [-0.04, 0.81, 4.6, 6.1, 7.2], "bonds_at_the_saddle": "C–H 1.44 Å", "log10_prefactor": 13.3}, {"step": "HCN* → HCN(g)", "times": "3", "rev-vdW-DF2": [1.53, 1.53, 0.9, 3.6, 5.5], "r²SCAN+rVV10": [1.79, 1.79, -1.9, 1.4, 3.6], "optB88-vdW": [1.42, 1.42, 2.1, 4.7, 6.4], "RPBE": [0.79, 0.79, 8.8, 10.2, 11.1], "log10_prefactor": 17.1}, {"step": "Rh* → Rh(s)", "reaction_energy_eV": {"rev-vdW-DF2": -1.55, "r²SCAN+rVV10": -1.62, "optB88-vdW": -1.47, "RPBE": -1.36}}]}, {"dose": "(CH3)2NNH2", "sum": "5 (CH3)2NNH2(g) + CCHCHC* → 5 CH3NCH2(g) + 2 HCN(g) + 15/2 H2(g) + 2 CN* + N*", "steps": [{"step": "(CH3)2NNH2(g) → (CH3)2NNH2*", "times": "5", "rev-vdW-DF2": [-1.7, 0.0, 5.0, 5.0, 4.9], "r²SCAN+rVV10": [-1.99, 0.0, 5.0, 5.0, 4.9], "optB88-vdW": [-1.72, 0.0, 5.0, 5.0, 4.9], "RPBE": [-0.36, 0.0, 3.1, 2.7, 2.4]}, {"step": "(CH3)2NNH2* → N(CH3)2* + NH2*", "times": "5", "rev-vdW-DF2": [-1.04, 0.38, 10.2, 10.8, 11.2], "r²SCAN+rVV10": [-1.17, 0.48, 9.1, 9.9, 10.4], "optB88-vdW": [-1.04, 0.33, 10.8, 11.3, 11.6], "RPBE": [-0.96, 0.33, 10.8, 11.3, 11.6], "bonds_at_the_saddle": "N–N 2.12 Å", "log10_prefactor": 14.1}, {"step": "CCHCHC* → CHCHC* + C*", "rev-vdW-DF2": [0.54, 1.53, -2.7, 0.0, 2.0], "r²SCAN+rVV10": [0.39, 1.54, -2.8, 0.0, 1.9], "optB88-vdW": [0.56, 1.56, -3.1, -0.3, 1.7], "RPBE": [0.59, 1.58, -3.3, -0.4, 1.6], "bonds_at_the_saddle": "C–C 2.08 Å", "log10_prefactor": 13.5}, {"step": "N(CH3)2* → CH3NCH2* + H*", "times": "5", "rev-vdW-DF2": [-0.31, 0.45, 9.2, 9.8, 10.3], "r²SCAN+rVV10": [-0.35, 0.46, 9.1, 9.8, 10.3], "optB88-vdW": [-0.24, 0.54, 8.2, 9.1, 9.7], "RPBE": [-0.22, 0.53, 8.4, 9.2, 9.8], "bonds_at_the_saddle": "C–H 1.47 Å", "log10_prefactor": 13.8}, {"step": "CH3NCH2* → CH3NCH2(g)", "times": "5", "rev-vdW-DF2": [1.77, 1.77, -0.2, 2.9, 5.1], "r²SCAN+rVV10": [2.03, 2.03, -3.0, 0.6, 3.2], "optB88-vdW": [1.73, 1.73, 0.3, 3.3, 5.5], "RPBE": [0.65, 0.65, 11.7, 12.7, 13.1], "log10_prefactor": 18.5}, {"step": "CHCHC* → CHC* + CH*", "rev-vdW-DF2": [-0.07, 1.14, 2.0, 4.1, 5.5], "r²SCAN+rVV10": [-0.16, 1.19, 1.5, 3.6, 5.1], "optB88-vdW": [0.0, 1.17, 1.7, 3.8, 5.2], "RPBE": [-0.01, 1.18, 1.6, 3.7, 5.2], "bonds_at_the_saddle": "C–C 2.00 Å", "log10_prefactor": 14.1}, {"step": "CHC* → CH* + C*", "rev-vdW-DF2": [-0.45, 0.87, 3.6, 5.2, 6.3], "r²SCAN+rVV10": [-0.57, 0.85, 3.9, 5.4, 6.5], "optB88-vdW": [-0.45, 0.86, 3.7, 5.2, 6.3], "RPBE": [-0.42, 0.87, 3.6, 5.1, 6.3], "bonds_at_the_saddle": "C–C 2.29 Å", "log10_prefactor": 12.8}, {"step": "NH2* → NH* + H*", "times": "5", "rev-vdW-DF2": [-0.28, 0.91, 5.2, 6.6, 7.6], "r²SCAN+rVV10": [-0.34, 0.91, 5.1, 6.5, 7.6], "optB88-vdW": [-0.22, 0.98, 4.4, 6.0, 7.1], "RPBE": [-0.19, 1.01, 4.0, 5.7, 6.8], "bonds_at_the_saddle": "N–H 1.41 Å", "log10_prefactor": 14.6}, {"step": "NH* → H* + N*", "times": "5", "rev-vdW-DF2": [0.08, 1.17, 2.4, 4.3, 5.7], "r²SCAN+rVV10": [-0.01, 1.18, 2.2, 4.2, 5.6], "optB88-vdW": [0.15, 1.23, 1.8, 3.8, 5.3], "RPBE": [0.13, 1.2, 2.0, 4.0, 5.4], "bonds_at_the_saddle": "N–H 1.46 Å", "log10_prefactor": 14.6}, {"step": "CH* + N* → HCN*", "times": "2", "rev-vdW-DF2": [0.73, 1.59, -3.6, -0.6, 1.5], "r²SCAN+rVV10": [0.85, 1.72, -5.0, -1.8, 0.5], "optB88-vdW": [0.66, 1.6, -3.7, -0.7, 1.4], "RPBE": [0.63, 1.56, -3.2, -0.3, 1.7], "bonds_at_the_saddle": "C–N 1.80 Å", "log10_prefactor": 13.4}, {"step": "HCN* → HCN(g)", "times": "2", "values": "as above"}, {"step": "C* + N* → CN*", "times": "2", "values": "as above"}, {"step": "2 H* → H2*", "times": "15/2", "rev-vdW-DF2": [0.57, 0.59, 7.6, 8.9, 9.8], "r²SCAN+rVV10": [0.62, 0.63, 7.1, 8.5, 9.4], "optB88-vdW": [0.53, 0.57, 8.1, 9.3, 10.1], "RPBE": [0.53, 0.55, 8.1, 9.3, 10.1], "bonds_at_the_saddle": "H–H 1.17 Å", "log10_prefactor": 14.1}, {"step": "H2* → H2(g)", "times": "15/2", "rev-vdW-DF2": [0.47, 0.47, 9.4, 10.2, 10.7], "r²SCAN+rVV10": [0.65, 0.65, 7.4, 8.6, 9.3], "optB88-vdW": [0.39, 0.39, 10.3, 10.9, 11.3], "RPBE": [0.22, 0.22, 12.0, 12.3, 12.6], "log10_prefactor": 14.3}]}]}, "competing_reactions": {"fastest_steps_of_each_reactant_and_ligand": {"RhCp(CO)2*": [{"step": "RhCp(CO)2* → RhCp(CO)* + CO*", "values": "as above"}, {"step": "RhCp(CO)2* → Rh(cyclo[CCHCHCHCH])(CO)2* + H*", "rev-vdW-DF2": [-0.88, 0.53, 8.7, 9.4, 9.8], "r²SCAN+rVV10": [-1.12, 0.44, 9.7, 10.2, 10.5], "optB88-vdW": [-0.66, 0.75, 6.4, 7.4, 8.2], "RPBE": [-0.12, 1.17, 2.0, 3.8, 5.1], "bonds_at_the_saddle": "C–H 1.58 Å", "log10_prefactor": 14.0}, {"step": "RhCp(CO)2* → Rh(CO)2* + (Cp)*", "note": "Its top is the highest of several saddles.", "rev-vdW-DF2": [-0.84, 0.44, 8.4, 9.1, 9.6], "r²SCAN+rVV10": [-1.05, 0.42, 8.6, 9.3, 9.8], "optB88-vdW": [-0.68, 0.44, 8.4, 9.2, 9.7], "RPBE": [-0.24, 0.63, 6.4, 7.5, 8.2], "bonds_at_the_saddle": "Rh–C 2.20 Å", "log10_prefactor": 13.0}, {"step": "RhCp(CO)2* → RhCp(CO)2(g)", "rev-vdW-DF2": [3.17, 3.17, -15.2, -9.4, -5.4], "r²SCAN+rVV10": [3.64, 3.64, -20.1, -13.5, -8.9], "optB88-vdW": [3.18, 3.18, -15.2, -9.4, -5.4], "RPBE": [1.42, 1.42, 3.6, 6.1, 7.8], "log10_prefactor": 18.5}], "(CH3)2NNH2*": [{"step": "(CH3)2NNH2* → N(CH3)2* + NH2*", "values": "as above"}, {"step": "(CH3)2NNH2* → CH3N(CH2)NH2* + H*", "rev-vdW-DF2": [-0.27, 0.7, 6.5, 7.6, 8.3], "r²SCAN+rVV10": [-0.35, 0.67, 6.8, 7.8, 8.5], "optB88-vdW": [-0.17, 0.81, 5.3, 6.6, 7.5], "RPBE": [-0.1, 0.85, 4.9, 6.2, 7.2], "bonds_at_the_saddle": "C–H 1.45 Å", "log10_prefactor": 13.7}, {"step": "(CH3)2NNH2* → (CH3)2NNH2(g)", "rev-vdW-DF2": [1.7, 1.7, 0.6, 3.6, 5.6], "r²SCAN+rVV10": [1.99, 1.99, -2.4, 1.1, 3.5], "optB88-vdW": [1.72, 1.72, 0.4, 3.4, 5.5], "RPBE": [0.36, 0.36, 13.0, 13.1, 13.1], "log10_prefactor": 18.5}], "(Cp)*": [{"step": "(Cp)* → cyclo[CCHCHCHCH]* + H*", "values": "as above"}, {"step": "(Cp)* → CHCHCHCHCH*", "rev-vdW-DF2": [0.36, 1.14, 1.6, 3.6, 5.0], "r²SCAN+rVV10": [0.31, 1.17, 1.3, 3.3, 4.8], "optB88-vdW": [0.44, 1.2, 0.9, 3.0, 4.5], "RPBE": [0.47, 1.23, 0.6, 2.8, 4.3], "bonds_at_the_saddle": "C–C 1.99 Å", "log10_prefactor": 13.6}], "CO*": [{"step": "CO* → CO(g)", "values": "as above"}, {"step": "CO* → C* + O*", "rev-vdW-DF2": [0.96, 2.8, -16.9, -11.8, -8.2], "r²SCAN+rVV10": [0.79, 2.83, -17.2, -12.1, -8.4], "optB88-vdW": [1.0, 2.84, -17.4, -12.2, -8.5], "RPBE": [1.24, 3.04, -19.5, -13.9, -10.0], "bonds_at_the_saddle": "C–O 1.86 Å", "log10_prefactor": 12.8}]}, "the_precursor_alone": {"about": "One dose and purge of the precursor on the clean face at 400 °C, in rev-vdW-DF2's simulation.", "gases_given_off_less_taken_up_per_nm2": {"CO(g)": 8.8, "RhCp(CO)2(g)": -4.4, "H2(g)": 3.8, "CpH(g)": 0.42, "C2H2(g)": 0.018}, "left_on_each_nm2": {"CCHCHCHC*": 3.7, "CCHCHC*": 0.29}, "one_of_its_routes": "RhCp(CO)2(g) → Rh(s) + CCHCHCHC* + 2 CO(g) + H2(g)", "steps": [{"step": "RhCp(CO)2(g) → RhCp(CO)2*", "values": "as above"}, {"step": "RhCp(CO)2* → RhCp(CO)* + CO*", "values": "as above"}, {"step": "RhCp(CO)* → Rh(Cp)* + CO*", "values": "as above"}, {"step": "Rh(Cp)* → Rh* + (Cp)*", "values": "as above"}, {"step": "(Cp)* → cyclo[CCHCHCHCH]* + H*", "values": "as above"}, {"step": "cyclo[CCHCHCHCH]* → CHCHCHCHC*", "values": "as above"}, {"step": "CHCHCHCHC* → CCHCHCHC* + H*", "values": "as above"}, {"step": "CO* → CO(g)", "times": "2", "values": "as above"}, {"step": "2 H* → H2*, with no saddle by assumption", "note": "Many starts of H2* fell apart as they relaxed on the learned potential PET-MAD, so the simulation lets it split and rejoin with no saddle, beside any path that has one. DFT didn't test that.", "reaction_energy_eV": {"rev-vdW-DF2": 0.57, "r²SCAN+rVV10": 0.62, "optB88-vdW": 0.53, "RPBE": 0.53}}, {"step": "H2* → H2(g)", "values": "as above"}, {"step": "Rh* → Rh(s)", "values": "as above"}]}, "by_thermodynamics": {"about": "Each reactant's most favourable overall reaction by itself or with the film, whatever its rate, among the calculated solids and this network's gases, by rev-vdW-DF2's free energy at 300 °C.", "RhCp(CO)2": {"reaction": "RhCp(CO)2(g) → Rh(s) + 19/4 C(s) + CO2(g) + 5/4 CH4(g)", "electronic energy, and free energy at 200, 300 and 400 °C with each gas at 1 bar, in eV": {"rev-vdW-DF2": [-3.49, -3.92, -4.01, -4.08], "r²SCAN+rVV10": [-3.61, -4.04, -4.12, -4.2], "optB88-vdW": [-3.52, -3.95, -4.04, -4.11], "RPBE": [-2.49, -2.91, -3.0, -3.07]}, "agreement": "The functionals agree on the sign at 300 °C, where they differ by up to 1.12 eV, or 30% of its mean size."}, "(CH3)2NNH2": {"reaction": "(CH3)2NNH2(g) → N2(g) + 2 CH4(g)", "electronic energy, and free energy at 200, 300 and 400 °C with each gas at 1 bar, in eV": {"rev-vdW-DF2": [-1.71, -3.26, -3.54, -3.81], "r²SCAN+rVV10": [-1.76, -3.32, -3.59, -3.87], "optB88-vdW": [-1.83, -3.38, -3.66, -3.94], "RPBE": [-2.3, -3.86, -4.13, -4.41]}, "agreement": "The functionals agree on the sign at 300 °C, where they differ by up to 0.59 eV, or 16% of its mean size."}}, "decomposition_in_the_gas": {"method": "Single points in Gaussian bases in our DFT code, on PBE0-D3(BJ) structures, for the single steps that a search with the learned potential OrbMol-v2 found likeliest. Saddles have transition-state theory's rates, and bonds that break without one a ceiling, from rejoining at every collision. The rates are for 10 Pa of the vapour in 100 Pa of N2, and are forward ones alone, so less is lost where the products rejoin. Surfaces, chains and routes of several steps aren't counted, and can be far faster. Against 5 measured rates of silanes' and aluminium alkyls' eliminations at high pressure, the rates were off by a mean factor of 18.1 in ωB97M-V, 19.8 in PBE0-D3(BJ) and 86.0 in r²SCAN-D4. As free-energy barriers, in ωB97M-V, 8 differences between them of over 0.2 eV (0.68 on average) were 29% off, and 100% had the right sign. So ωB97M-V missed our pass mark (tenfold, with differences under 50% off and 85% right in sign). No transition metal's rate was checked, nor the slowing at low pressure. These rates aren't in the simulation.", "RhCp(CO)2": {"fastest_at_400_°C": "RhCp(CO)2 → RhCp(CO) + CO", "log10 of a ceiling on the calculated channels' forward rate per second at 200, 300 and 400 °C": {"ωB97M-V": [-5.1, -1.1, 1.8], "PBE0-D3(BJ)": [-8.3, -3.7, -0.5], "r²SCAN-D4": [-9.8, -5.0, -1.6], "ωB97M(2)": [-7.9, -3.4, -0.2], "CCSD(T)": [-7.0, -2.6, 0.5]}}, "(CH3)2NNH2": {"fastest_at_400_°C": "(CH3)2NNH2 → N(CH3)2 + NH2", "log10 of a ceiling on the calculated channels' forward rate per second at 200, 300 and 400 °C": {"ωB97M-V": [-9.6, -4.9, -1.7], "PBE0-D3(BJ)": [-8.5, -4.0, -1.1], "r²SCAN-D4": [-6.3, -2.5, 0.1], "ωB97M(2)": [-10.2, -5.3, -2.0], "CCSD(T)": [-9.4, -4.7, -1.6]}}}}, "simulated_growth": {"about": "Simulated every 25 °C. Growth is the metal's atoms a nm² in the last cycle, and counts from 0.15. It's unlimited, as in chemical vapour deposition, if it's over 30 or if a dose of the precursor by itself still deposits over a quarter as much after 200 to 1,900 s of it, on the shared steps, which lack any traps or routes that this cycle's add. That deposit may then still be changing, by tenfold or more. What one reactant deposits otherwise is named at about that share, and etching is a net loss of the metal. Such rates assume an endless supply of gas. Self-limited growth needn't be saturated, since the cycle may clear the residues that stop a reactant by itself. A window is where growth is self-limited, the metal's share of the deposit is within 9 at.% of the film's, the precursor doesn't go on depositing with its residues, and no foreign solid is named. One is named only if it's favoured at the end of every dose (in unlimited growth, of the precursor's), among the elements and the incomplete set of compounds, nearly all binary, that were calculated. The face also has to hold over one atom a nm² of each of its foreign elements, even if only in whole ligands, so a solid may be favoured within a window too. Of several, the one that gains most for each of its atoms is named, though another may be more stable. Where the cycles swing, and no solid passes that test in all of them, one that passes it in over half of them is named. Wherever growth passed those tests as self-limited, up to five cycles were also run with the precursor's dose 100 times as long, and likewise with that of any co-reactant with Al or Zn. The precursor's part of a deposit is its metal, and that co-reactant's is all the rest. Unless that part was then under 4.5 atoms a nm², or under 7.5 times the usual growth, whole runs followed with the dose 10 and 100 times as long, and one that swings gives its mean. A rise from one length to the next is steep if each usual dose's length adds over 0.15 atoms a nm², and over a quarter of the usual growth. Growth doesn't count as self-limited where that part passes 45 atoms a nm² (80 for the precursor on a metal, with a co-reactant of Si or B, or with one of Al or Zn where the precursor alone deposits under 0.15) with or after a steep rise, even if it then levels off. Where the hundredfold dose gave under 45, but over 13.5 and over 22.5 times the usual growth, a dose 1,000 times as long was run too, which counts only if its own rise is steep. All those runs start from the clean face, which a longer dose can poison sooner, so a rise can be missed. The amounts are given up to 400 °C, and not for the further runs. All four functionals put every checked deposition from a halide, a carbonyl or RuO4 too far uphill, by about half of its enthalpy's mean size, so a lack of growth, or etching, may be false even where they agree.", "doubt": "The precursor's carbon has no sink in the model's main runs, so any that stays shuts the face, and limits the growth by assumption. A lack of deposition by the precursor alone, or a window's upper end, is therefore no sign that it's stable. In the other limit, if its carbon can also become graphite with no barrier, which may be too easy, the precursor alone first goes on depositing at 400 °C in rev-vdW-DF2. Only bare C atoms and chains become graphite, so any other fragments can jam the face, and delay that by over 100 K. At 400 °C in rev-vdW-DF2; 400 °C in optB88-vdW; 525 °C in RPBE the cycles don't settle, but swing, and their mean is given. Such swings need the model's uniform layer, and may not be real.", "rev-vdW-DF2": {"outcomes": {"50 to 425 °C": "no growth of Rh, with solid C favoured", "450 to 650 °C": "self-limited growth, with solid C favoured"}, "°C": [100, 150, 200, 250, 300, 350, 400], "Rh in a cycle": [0.04, 0, 0, 0, 0, 0, 0.096], "Rh from the precursor alone, with no sink for its carbon": [0.02, 0, 0, 0, 0, 0, 0], "Rh from the precursor alone, if its residues can form solids, and its carbon graphite, with no barrier": [0.02, 0, 0, 0, 0, 0.008, 0.45], "still_changing_in_the_last_cycle": "75 to 125 °C", "earlier_cycles_that_did_grow_where_the_last_doesn't,_if_ten_or_more": {"125 °C": 18, "150 °C": 10}, "where_the_layer_swings_from_cycle_to_cycle_so_that_the_last_ones'_mean_is_given": "400 °C", "C left in broken ligands by its first dose": [4.9, 9.7, 20, 20, 20, 20, 20], "at_400_°C_where_the_cycles_give_no_growth": {"left_on_each_nm2": {"N*": 4.8, "CCHCHC*": 4.3, "CN*": 0.11, "CCHCHCHC*": 0.057}}}, "r²SCAN+rVV10": {"outcomes": {"50 to 525 °C": "no growth of Rh, with solid C favoured", "550 to 650 °C": "self-limited growth, with solid C favoured"}, "°C": [100, 150, 200, 250, 300, 350, 400], "Rh in a cycle": [0, 0.006, 0, 0, 0, 0, 0], "Rh from the precursor alone, with no sink for its carbon": [0, 0.028, 0, 0, 0, 0, 0], "Rh from the precursor alone, if its residues can form solids, and its carbon graphite, with no barrier": [0, 0.028, 0, 0, 0, 0, 0.37], "earlier_cycles_that_did_grow_where_the_last_doesn't,_if_ten_or_more": {"150 °C": 12}, "C left in broken ligands by its first dose": [4.1, 7.7, 10, 20, 20, 20, 20], "at_400_°C_where_the_cycles_give_no_growth": {"left_on_each_nm2": {"N*": 5.0, "CCHCHC*": 4.2, "CCHCHCHC*": 0.2}, "most_limiting_step": "CH* + N* → HCN*, in the dose and purge of (CH3)2NNH2. Its barrier on the bare face is 1.72 eV. Made ten times faster both ways, it raises the growth a few cycles later from 0.001 to 0.0027, the most of 31 tried that pile up no residue. Over the last 20 of 200 more cycles the mean growth is 0.0024 with that haste, and 0.0006 without."}}, "optB88-vdW": {"outcomes": {"50 to 375 °C": "no growth of Rh, with solid C favoured", "400 to 650 °C": "self-limited growth, with solid C favoured"}, "°C": [100, 150, 200, 250, 300, 350, 400], "Rh in a cycle": [0.13, 0, 0, 0, 0, 0, 0.21], "Rh from the precursor alone, with no sink for its carbon": [0.024, 0, 0, 0, 0, 0, 0], "Rh from the precursor alone, if its residues can form solids, and its carbon graphite, with no barrier": [0.024, 0, 0, 0, 0, 0.0084, 0.31], "still_changing_in_the_last_cycle": "100 °C", "earlier_cycles_that_did_grow_where_the_last_doesn't,_if_ten_or_more": {"100 °C": 97, "125 °C": 13}, "where_the_layer_swings_from_cycle_to_cycle_so_that_the_last_ones'_mean_is_given": "400 °C", "C left in broken ligands by its first dose": [1.4, 14, 20, 20, 20, 20, 20], "at_375_°C_where_the_cycles_give_no_growth": {"left_on_each_nm2": {"N*": 5.4, "CCHCHC*": 4.3, "CCHCHCHC*": 0.092}, "most_limiting_step": "CCHCHCHC* → CHCHCHC* + C*, in the dose and purge of (CH3)2NNH2. Its barrier on the bare face is 1.69 eV. Made ten times faster both ways, it raises the growth a few cycles later from 0.019 to 0.23, the most of 42 tried that pile up no residue. Over the last 20 of 200 more cycles the mean growth is 0.23 with that haste, and 0.019 without."}}, "RPBE": {"outcomes": {"50 to 350 °C": "no growth of Rh, with solid C favoured", "375 to 500 °C": "self-limited growth, with solid C favoured", "525 to 650 °C": "self-limited growth"}, "°C": [100, 150, 200, 250, 300, 350, 400], "Rh in a cycle": [0, 0, 0, 0, 0.0063, 0.087, 0.35], "Rh from the precursor alone, with no sink for its carbon": [0.016, 0.0086, 0, 0, 0, 0, 0], "Rh from the precursor alone, if its residues can form solids, and its carbon graphite, with no barrier": [0.016, 0.0086, 0, 0, 0.029, 0.75, 3.8], "where_the_layer_swings_from_cycle_to_cycle_so_that_the_last_ones'_mean_is_given": "525 °C", "C left in broken ligands by its first dose": [1.0, 8.2, 11, 13, 13, 13, 13], "at_350_°C_where_the_cycles_give_no_growth": {"left_on_each_nm2": {"CCHCHC*": 3.9, "N*": 2.7, "C*": 0.34, "CCHCHCHC*": 0.063}, "most_limiting_step": "(CH3)2NNH2* → N(CH3)2* + NH2*, in the dose and purge of (CH3)2NNH2. Its barrier on the bare face is 0.33 eV. Made ten times faster both ways, it raises the growth a few cycles later from 0.087 to 1.7, the most of 25 tried that pile up no residue. Over the last 20 of 200 more cycles the mean growth is 1.7 with that haste, and 0.087 without."}}, "rev-vdW-DF2, if every adsorbate crowds every other": {"50 to 475 °C": "no growth of Rh, with solid C favoured", "500 to 525 °C": "self-limited growth, with solid C favoured", "550 to 650 °C": "self-limited growth"}}, "one_simulated_cycle": {"about": "Cycle 5 of rev-vdW-DF2's simulation at 450 °C, on each nm². Only the largest amounts are given.", "doses": [{"dose": "RhCp(CO)2", "gases_given_off_less_taken_up": {"HCN(g)": 0.32, "CO(g)": 0.31, "RhCp(CO)2(g)": -0.15, "H2(g)": 0.034, "N2(g)": 0.032}, "left_after_its_purge": {"CCHCHC*": 4.4, "N*": 3.8}}, {"dose": "(CH3)2NNH2", "gases_given_off_less_taken_up": {"H2(g)": 34000, "HCN(g)": 21000, "(CH3)2NNH2(g)": -12000, "CH3NCH2(g)": 1500, "N2(g)": 760, "NH3(g)": 3.8}, "left_after_its_purge": {"CCHCHC*": 4.2, "N*": 4.0, "CN*": 0.18, "C*": 0.065}}]}, "simulated_window_up_to_400_°C": {"rev-vdW-DF2": "none", "r²SCAN+rVV10": "none", "optB88-vdW": "none", "RPBE": "none", "agreement": "No functional has one.", "rev-vdW-DF2, if every adsorbate crowds every other": "none", "self-limited growth, without the window's other conditions": {"rev-vdW-DF2": "none", "r²SCAN+rVV10": "none", "optB88-vdW": "400 °C", "RPBE": "375 to 400 °C"}}}